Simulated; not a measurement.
{"fragment": "Rh(CF3C(O)CC(CF3)O)(CO)2", "formula": "RhC7O4F6", "face": "Rh(100)", "about": "Part of a network of reactions for the thermal atomic layer deposition of Rh on itself. The slab was cut from the crystal at rev-vdW-DF2's lattice (a = 3.811 Å), and is 7.6 Å thick, with its lowest 60% of atoms held. In rev-vdW-DF2 its surface energy is 14% above that of the lowest face that was tried, (111). In rev-vdW-DF2's tests of this slab with Cl, CO and an adatom, a finer k-mesh than the energies' moved an energy of adsorption by up to 0.01 eV (0.6%), a wider cell (where the site was the same) by 0.007 eV (0.4%), and more held layers by 0.02 eV (1.1%), where the percentages are of those energies' mean size.", "method": "Plane-wave PAW DFT. rev-vdW-DF2 made the structures and vibrations, from starts that learned potentials proposed, and r²SCAN+rVV10, optB88-vdW and RPBE are single points on those structures. optB88-vdW is close kin to rev-vdW-DF2, so their agreement shows little, and RPBE has no dispersion, so it binds large fragments too weakly. A star marks what is adsorbed. Each fragment is alone in its cell on a clean face, where a film that grows is crowded and rough. Energies are electronic, with no zero-point energy unless they say so. The slab is Rh125, with its lowest 75 atoms held, in a cell of 1.82 nm² by 25 Å, with a dipole correction. Its k-mesh is 2×2 shifted for structures and 3×3 shifted for energies, which are extrapolated from a Gaussian smearing of 0.2 eV. Each energy had a search for lower electronic states. rev-vdW-DF2's also tested for a magnet, and the other methods have spin only where it found one. Free molecules and solids were relaxed in rev-vdW-DF2 too, in cells and meshes of their own, and each method has one cutoff for them and the slab. Atoms count as bonded within 1.22 times the sum of their covalent radii plus 0.1 Å, and hollows of different stacking aren't told apart. Wavenumbers are with the slab held still, so by the reduced mass the stretch of a bond to one of its atoms is too low, by up to about half where that atom is much the lighter.", "search": "The learned potential PET-MAD relaxed 112 starts, which were made by docking it at random sites. It then tried 96 changes to the lowest. Another learned potential relaxed 144 more starts. DFT relaxed 4 of the proposed structures.", "known_errors": ["Against 9 binding energies of H, O and small molecules on Ru, Rh and Ir, derived from measurements, the mean absolute error was 0.33 eV (29% of the mean size) in rev-vdW-DF2, 0.49 (43%) in r²SCAN+rVV10, 0.33 (29%) in optB88-vdW and 0.29 (25%) in RPBE. In rev-vdW-DF2, all of them were too strong. RPBE's error is mostly that of NH₃ and two alkanes, which it binds too weakly or not at all. In rev-vdW-DF2, 7 differences between them of over 0.2 eV (0.61 on average) were 25% off, and 100% had the right sign. So rev-vdW-DF2 missed our pass mark (0.2 eV and 25%, with differences under 50% off and 85% right in sign). Trends between faces are barely tested. No measured case had a halogen, a precursor or a large ligand, or was on Mo or a compound.", "In all 26 whole reactions that were checked against tabulated enthalpies (of metal halides, carbonyls and RuO₄), all four methods put the way from the gaseous precursor to the film too far uphill, by a mean 1.6 to 1.9 eV a molecule (47% to 57% of the mean size). Their spread doesn't show this error, and how it's shared among the steps is unknown.", "A random 75 early fragments were searched again, about three times as hard and from another seed. In rev-vdW-DF2 that found a state over 0.1 eV lower (3% of a mean formation energy) in 6 of them, by at most 0.8 eV. The larger ones among them had had about 50 to 65 starts on PET-MAD, where later ones have 112."], "first_starts_that_became_something_else_on_PET-MAD": {"Rh(CF2C(O)CC(CF3)O)(CO)2* + F*": 6, "Rh(CF3C(O)CC(CF3)O)(CO)* + CO*": 4, "Rh(CO)2* + CF3C(O)CC(CF3)O*": 1, "Rh(CF3C(O)CC(CF3)OCO)(CO)*": 1, "others": 1}, "formation_energy_eV": {"reaction": "Rh(solid) + 7 CH4(g) + 4 H2O(g) + 6 HF(g) → Rh(CF3C(O)CC(CF3)O)(CO)2* + 21 H2(g)", "rev-vdW-DF2": 10.66, "r²SCAN+rVV10": 11.14, "optB88-vdW": 10.22, "RPBE": 14.83, "range": "4.61 eV, 39% of their mean size (0.92 eV without RPBE)", "signs": "agree"}, "in_rev-vdW-DF2": {"bonded": "Rh to 4 Rh; C to 2 Rh (×2); O to 1 Rh; C to 1 Rh (×2); O to 2 Rh", "bonds_to_the_slab_Å": {"Rh1–Rh(s)": [2.58, 2.68, 2.71, 2.83], "C4–Rh(s)": [2.09, 2.09], "O6–Rh(s)": [2.07], "C7–Rh(s)": [2.2], "C8–Rh(s)": [2.01, 2.04], "C9–Rh(s)": [2.29], "O10–Rh(s)": [2.07, 2.19]}, "own_bonds_Å": {"Rh1–C2": 1.86, "C2–O3": 1.15, "Rh1–C4": 2.04, "C4–O5": 1.2, "Rh1–O6": 2.15, "O6–C7": 1.35, "C7–C8": 1.43, "C8–C9": 1.43, "C9–O10": 1.35, "C9–C11": 1.53, "C11–F12": 1.35, "C11–F13": 1.35, "C11–F14": 1.35, "C7–C15": 1.53, "C15–F16": 1.35, "C15–F17": 1.35, "C15–F18": 1.35}, "bader_charge_e": -1.3, "bader_charges_e": {"Rh1": 0.43, "C2": 0.99, "O3": -1.09, "C4": 0.68, "O5": -1.07, "O6": -1.0, "C7": 0.58, "C8": -0.2, "C9": 0.55, "O10": -0.96, "C11": 1.77, "F12": -0.61, "F13": -0.63, "F14": -0.63, "C15": 1.77, "F16": -0.61, "F17": -0.63, "F18": -0.63}, "work_function_eV": {"clean": 5.37, "with_it": 5.78}, "d_band_centre_of_the_bonded_atoms_when_clean_eV": -1.69, "largest_move_of_a_slab_atom_Å": 0.19, "wavenumbers_cm-1": "37 46 48 50 53 61 65 80 88 113 137 147 148 160 169 179 196 211 281 294 303 352 361 372 381 386 402 445 448 460 467 487 495 514 565 586 601 633 661 678 739 803 1017 1049 1072 1084 1101 1116 1171 1182 1217 1420 1628 2003", "poses_and_their_eV_above_it_on_the_structures_mesh": [["Rh to 4 Rh; C to 2 Rh (×2); O to 1 Rh; C to 1 Rh (×2); O to 2 Rh", 0.0], ["Rh to 4 Rh; C to 1 Rh (×3); O to 2 Rh; C to 2 Rh; O to 1 Rh", 0.17], ["Rh to 4 Rh; C to 1 Rh (×4); C to 2 Rh; O to 1 Rh", 0.22], ["Rh to 4 Rh; C to 1 Rh (×3); O to 2 Rh; C to 2 Rh; O to 1 Rh", 0.25]], "structure_Å": "Rh1 0.00 0.00 1.91; C2 0.06 1.42 3.12; O3 0.07 2.34 3.81; C4 -2.01 -0.16 1.62; O5 -2.94 -0.21 2.38; O6 1.71 -1.31 2.04; C7 3.05 -1.23 2.12; C8 3.88 -0.21 1.57; C9 5.09 0.46 1.93; O10 6.32 -0.02 1.62; C11 5.11 1.37 3.17; F12 5.47 0.65 4.26; F13 6.00 2.38 3.04; F14 3.89 1.90 3.40; C15 3.56 -2.09 3.28; F16 3.14 -1.58 4.46; F17 3.09 -3.36 3.20; F18 4.91 -2.15 3.32; Rh(s) -1.56 -1.50 0.09; Rh(s) -1.56 1.22 0.11; Rh(s) 1.18 -1.57 0.05; Rh(s) 1.19 1.25 -0.01; Rh(s) 3.87 -1.65 0.13; Rh(s) 3.86 1.23 0.17; Rh(s) 6.56 -1.54 0.06; Rh(s) 6.60 1.29 0.04"}, "run_times": ["a search for a fragment's poses with the learned potential PET-MAD (143 atoms): 1,622 s on 16 vCPUs (AMD EPYC).", "relaxations with a learned potential, and not DFT (143 atoms): 52 s on one shared H100.", "rev-vdW-DF2 relaxation of a slab, 5 runs (125 to 143 atoms): 209 to 846 s each on 16 vCPUs (AMD EPYC, Intel Xeon).", "a run of the DFT code that needed more memory, 2 runs (125 to 143 atoms): 760 to 912 s each on 16 vCPUs (Intel Xeon).", "rev-vdW-DF2 single point on a slab, with a search for lower electronic states, 2 runs (125 to 143 atoms): 442 to 1,073 s each on 32 vCPUs (AMD EPYC, Intel Xeon).", "r²SCAN+rVV10 single point on a slab, with a search for lower electronic states, 2 runs (125 to 143 atoms): 561 to 924 s each on 16 vCPUs (Intel Xeon).", "optB88-vdW single point on a slab, with a search for lower electronic states, 2 runs (125 to 143 atoms): 151 to 323 s each on 16 vCPUs (AMD EPYC, Intel Xeon).", "RPBE single point on a slab, with a search for lower electronic states, 2 runs (125 to 143 atoms): 129 to 285 s each on 16 vCPUs (AMD EPYC, Intel Xeon).", "rev-vdW-DF2 single point on a slab, with a search for lower electronic states (125 atoms): 210 s on 16 vCPUs (Intel Xeon).", "rev-vdW-DF2 force constants of an adsorbate by finite differences in the DFT code, 3 runs (143 atoms): 1,545 to 3,295 s each on 16 vCPUs (AMD EPYC, Intel Xeon)."]}